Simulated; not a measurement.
{"formula": "C18H28CuF2N4O6", "space_group": "P-1", "property": "relaxed structure and formation energy", "method": {"name": "r²SCAN+rVV10", "program": "dft", "known_error": "On molecular and organic crystals with hydrogen in our tests, none with a Hubbard U, it put 14 formation energies 0.1 eV per atom below their measured enthalpies, and made volumes 5% too small, on average. Its competing phases and elements may have used any of our builds. Put on one zero, their energies agreed within 0.13 meV per atom in nine of ten, but about one magnetic run in fifty ended in another state."}, "notes": ["The hull is built from a list of measured and predicted phases of these elements, in the same method. Most of those were relaxed by a learned potential and then loosely by DFT, which in a few left the potential's cell as it was.", "In our tests the cohesive energies of 22 transition metals missed by 0.4 eV per atom on average, and a compound carries its elements' errors in proportion.", "The formation energy leaves out zero-point energy, which matters with so much hydrogen, and in our tests those of compounds rich in N–H bonds lay 0.06 to 0.19 eV per atom below their measured enthalpies.", "The cohesive energy is relative to free atoms, and not to free molecules.", "An organic compound can lie far above the hull and still keep, since its bonds change only over high barriers.", "The groups are judged by their atoms' distances, and leave out bonds to metals.", "A label such as N1 counts that element's sites, in the structure's order.", "The formation energy is relative to N₂ molecules, H₂ molecules, fcc Cu, graphite, O₂ molecules and F₂ molecules.", "Our list of phases has no other structure of this formula, so none was compared.", "Without a U, the gap in r²SCAN+rVV10 of a compound with moments on an open d shell can be several times too narrow.", "r²SCAN+rVV10 can choose the wrong magnetic order, or give one to a crystal that really has none."], "caution": "Some of these results are doubtful; see the notes after them.", "values": {"formation_energy_eV_per_atom": -0.416, "energy_above_hull_meV_per_atom": 168, "cohesive_energy_eV_per_atom": 4.59, "band_gap_eV": 1.87, "gap_is_direct": false, "least_direct_gap_eV": 2.32, "density_g_per_cm3": 1.57, "volume_Å3_per_atom": 8.95, "magnetic_order": "ferromagnetic", "kind_of_order_is_decided_in_this_method": false, "net_moment_μB_per_formula_unit": 1.0, "covalent_groups_of_non_metals_per_formula_unit": {"C2H8N2": 2, "C7H4FO2": 2, "H2O": 2}, "dimensions_of_bonding": 0, "is_polar": false, "nearest_neighbours_Å": {"H–O": 0.98, "N–H": 1.02, "H–C": 1.08, "C–O": 1.26, "C–F": 1.35, "C–C": 1.38, "N–Cu": 2.01}, "neighbours": {"N1 and N2": "2 H at 1.02 to 1.03 Å (105 to 108° apart), 1 C at 1.48 Å and 1 Cu at 2.01 to 2.02 Å (C–N–Cu 108 to 109°)", "H1, H2, H3, H5, H7, H10, H11 and H14": "1 C at 1.08 to 1.09 Å", "H4, H12 and H13": "1 N at 1.02 to 1.03 Å, facing 1 O at 1.92 to 1.97 Å (N–H···O 159 to 169°)", "H6 and H8": "1 O at 0.98 Å, facing 1 O at 1.76 Å (O–H···O 165 to 167°)", "H9": "1 N at 1.02 Å, facing 1 O at 2.06 Å (N–H···O 152°)", "Cu": "4 N (2 at 2.01 and 2 at 2.02 Å) and 2 O at 2.53 Å", "C1 and C6": "2 H at 1.09 Å (108° apart), 1 N at 1.48 Å and 1 C at 1.52 Å (N–C–C 108 to 109°)", "C2, C4, C5 and C8": "1 H at 1.08 Å and 2 C at 1.38 to 1.40 Å (C–C–C 118 to 121°)", "C3": "2 O at 1.26 and 1.27 Å (124° apart) and 1 C at 1.50 Å", "C7": "3 C (1 at 1.39, 1 at 1.40 and 1 at 1.50 Å)", "C9": "1 F at 1.35 Å and 2 C at 1.38 Å", "O1 and O3": "1 C at 1.26 to 1.27 Å", "O2": "2 H at 0.98 Å (107° apart) and 1 Cu at 2.53 Å", "F": "1 C at 1.35 Å"}, "lowest_mixture_of_other_formulas": [{"formula": "C", "share_of_atoms": 0.297}, {"formula": "NH3·H2O", "space_group": "Pbca", "share_of_atoms": 0.237, "formation_energy_eV_per_atom": -0.675}, {"formula": "H2O", "space_group": "R-3", "share_of_atoms": 0.203, "formation_energy_eV_per_atom": -1.067, "structure_is_from": "the Materials Project"}, {"formula": "NH4F", "space_group": "P-43m", "share_of_atoms": 0.203, "formation_energy_eV_per_atom": -0.962, "structure_is_from": "our own calculations"}, {"formula": "CH4", "space_group": "I-43m", "share_of_atoms": 0.042, "formation_energy_eV_per_atom": -0.258, "structure_is_from": "the Materials Project"}, {"formula": "Cu", "share_of_atoms": 0.017}], "energy_above_that_mixture_meV_per_atom": 168}, "structure": {"cell": {"a": 6.005, "b": 6.908, "c": 14.322, "alpha": 94.7, "beta": 96.32, "gamma": 115.36}, "sites": [["N", "2i", 0.1027, 0.1067, 0.8774], ["N", "2i", 0.323, 0.2103, 0.081], ["H", "2i", -0.0153, 0.5841, 0.3559], ["H", "2i", 0.066, -0.0066, 0.2687], ["H", "2i", 0.0089, 0.1871, 0.21], ["H", "2i", 0.0861, 0.2472, 0.8721], ["H", "2i", 0.1075, 0.1735, 0.5503], ["H", "2i", 0.1253, 0.6312, 0.9253], ["H", "2i", 0.1784, 0.6811, 0.5291], ["H", "2i", 0.2348, 0.6899, 0.0351], ["H", "2i", 0.2842, 0.1445, 0.8717], ["H", "2i", 0.3016, 0.2697, 0.7221], ["H", "2i", 0.3956, 0.0222, 0.1752], ["H", "2i", 0.3362, 0.3635, 0.0861], ["H", "2i", 0.4736, 0.2117, 0.0531], ["H", "2i", 0.4622, 0.2841, 0.2298], ["Cu", "1a", 0, 0, 0], ["C", "2i", 0.0693, 0.0592, 0.2017], ["C", "2i", 0.1833, 0.639, 0.3776], ["C", "2i", 0.2154, 0.6079, 0.2043], ["C", "2i", 0.2882, 0.6907, 0.4729], ["C", "2i", 0.3054, 0.2254, 0.572], ["C", "2i", 0.3309, 0.148, 0.177], ["C", "2i", 0.3309, 0.6567, 0.307], ["C", "2i", 0.4137, 0.2771, 0.667], ["C", "2i", 0.4574, 0.2421, 0.5042], ["O", "2i", 0.0182, 0.4625, 0.8151], ["O", "2i", 0.2058, 0.7516, 0.9781], ["O", "2i", 0.3594, 0.6416, 0.1429], ["F", "2i", 0.3536, 0.1925, 0.4119]], "relaxed_in": "r²SCAN+rVV10", "before_relaxation": {"source": "a measured one from the Crystallography Open Database", "space_group": "P-1", "cell": {"a": 6.131, "b": 7.144, "c": 14.498, "alpha": 95.72, "beta": 96.37, "gamma": 115.15}, "sites": [["N", "2i", 0.0956, 0.0987, 0.8782], ["N", "2i", 0.3167, 0.2095, 0.0813], ["H", "2i", 0.0181, 0.5942, 0.3553], ["H", "2i", 0.0324, 0.0246, 0.2596], ["H", "2i", 0.0607, 0.1952, 0.1956], ["H", "2i", 0.085, 0.2195, 0.874], ["H", "2i", 0.1391, 0.1739, 0.554], ["H", "2i", 0.164, 0.65, 0.936], ["H", "2i", 0.19, 0.6746, 0.5154], ["H", "2i", 0.246, 0.727, 0.0307], ["H", "2i", 0.2506, 0.1209, 0.876], ["H", "2i", 0.3133, 0.2575, 0.7146], ["H", "2i", 0.3193, 0.0148, 0.1722], ["H", "2i", 0.3257, 0.3392, 0.0848], ["H", "2i", 0.444, 0.2088, 0.0561], ["H", "2i", 0.4777, 0.2513, 0.2162], ["Cu", "1a", 0, 0, 0], ["C", "2i", 0.0738, 0.0672, 0.2007], ["C", "2i", 0.191, 0.6424, 0.3736], ["C", "2i", 0.2234, 0.6164, 0.2015], ["C", "2i", 0.2912, 0.6899, 0.468], ["C", "2i", 0.3116, 0.222, 0.5734], ["C", "2i", 0.3277, 0.1528, 0.1766], ["C", "2i", 0.3355, 0.6643, 0.3047], ["C", "2i", 0.4154, 0.27, 0.6677], ["C", "2i", 0.4618, 0.2436, 0.5078], ["O", "2i", 0.0034, 0.4505, 0.8178], ["O", "2i", 0.2058, 0.7536, 0.9783], ["O", "2i", 0.3668, 0.6489, 0.1424], ["F", "2i", 0.362, 0.1959, 0.4155]]}}, "measured": ["Measured at an unlisted temperature: a = 6.131 Å, b = 7.144 Å, c = 14.498 Å, α = 95.72°, β = 96.37° and γ = 115.15° (Liu et al., Acta Crystallographica E, 2004; COD 2203999). The relaxed volume is 6.3% smaller. In the measured cell, the relaxed fractional coordinates put every atom but H within 0.11 Å of its measured place, and every H within 0.45 Å. A measured place of H is often rough, above all where it was found with X-rays, which hardly see H and put it too near the atom that it is bonded to."], "notes_on_the_results": {"notes": ["DFT reaches this structure both by itself and after a learned potential has taken the relaxation's first steps. No distortion of lower symmetry was looked for, except any that an order of spins or orbitals brings, so the crystal may be unstable against one.", "The lowest orders that were compared lie within 1 meV per magnetic atom of each other, so in this method the crystal would order only below about 10 K, if at all, unless other pairs of spins couple more strongly.", "Its volume ends 6% smaller than in the measured structure from which it began. The calculation leaves out thermal and zero-point expansion.", "The strongest bonds, judged by their lengths, form separate CuC₄O₂N₄H₂₀ and C₇H₄O₂F groups, and the shortest contact between those is H–O at 1.76 Å. Between atoms other than H it is O–O at 2.72 Å.", "The NH₄F in the mixture lies 11 meV per atom below a measured form, which is in space group P6_3mc (COD 2107259).", "The magnetic order is undecided, since the lowest states are too close to rank with confidence.", "The band gap runs from the top of the valence bands at the zone-boundary point k = (−0.5, 0.5, 0.5) in the majority spin to the bottom of the conduction bands at a point near k = (0.27, 0.1, 0.22) in the other. The least direct gap within one spin lies at the zone-boundary point k = (0, 0, 0.5). Here k is in the reciprocal axes of the conventional cell."]}, "run_times": {"relaxation_and_ground_state": ["The learned potential PET-MAD, first guess at the structure, which DFT may not use (59 atoms): 38 s on 4 vCPUs (AMD EPYC).", "r²SCAN+rVV10 single point, 16 runs: from 7 s (59 atoms, 16 k-points, light settings) to 28 s (59 atoms, 24 k-points, spin-polarised) on 16 vCPUs (Intel Xeon), summing to 4.5 min.", "r²SCAN+rVV10 relaxation, 5 runs (spin-polarised): from 44 s (59 atoms, 16 k-points, 10 steps) to 1.8 min (118 atoms, 48 k-points, 2 steps) on 16 vCPUs (Intel Xeon), summing to 6.4 min.", "r²SCAN+rVV10 single point with band energies, 2 runs (59 atoms, 96 k-points, spin-polarised): 83 s (bands at 44 k-points) and 95 s (bands at 81 k-points) on 16 vCPUs (Intel Xeon).", "Together these used 3.7 vCPU-hours."]}}